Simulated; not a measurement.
{"film": "amorphous In–Ga–Sn oxide (In:Ga:Sn = 1:1:1)", "defect": "one added H", "series": "Added H atoms in amorphous In–Ga–Sn oxide (In:Ga:Sn = 1:1:1), from site to site", "method": "Plane-wave PAW DFT in our DFT code, at the one k-point (¼, ¼, ¼) and at the film's own fixed lattice. r²SCAN found the structures, with the middle of a smooth cutoff at 330 eV in the searches and then at 540 eV. HSE06, DD-PBE0 and HISS are single points at those structures, at 510 eV. DD-PBE0 has 1/ε∞ = 0.269 of exact exchange, by the film's calculated ε∞, and HISS is a double range-separated hybrid. An even number of electrons was relaxed without spin, and then tested for a lower magnetic state in r²SCAN, but in the hybrids only at saddles with a narrow gap. \"HSE06, relaxed\" is no single point, but has each structure converged again in HSE06. At each charge DFT relaxed starting structures about the site, and for a full shell that stayed there a learned potential proposed more. The lowest form at the site was taken, which needn't be the lowest in the cell. Where hops were searched, it then settled, step by step, into any lower minimum that it reaches with its electrons kept, either over less than 0.2 eV or, if that minimum is no hop away, by a way no higher than its lowest hop. Values are for the settled form unless they say otherwise. H was searched throughout one sphere, of radius 3.5 Å about an O, so its forms lie at different places. At +1 it's a hydroxyl. At −1 it was searched as H⁻ on metal, and separately as a hydroxyl beside two electrons that metals trap within 4.2 Å of the H, and a level takes the lower of those in each method unless it says otherwise. That second search mostly began by drawing two metals together as the O between them made way, or by making room for a lone pair on any Sn, Sb or Ge. It had no learned potential, hops or settling, so how fast its form arises is unknown, and charge 0 wasn't started from it. A hop moves an O or H by over 1.5 Å to another site, or changes what an H is bonded to. It keeps any trapped electrons at every minimum and saddle on its way, and in r²SCAN has a barrier back of at least 0.15 eV. Its barrier is r²SCAN's highest saddle over the start, with no zero-point energy or correction for images. Where it has several, those within 0.1 eV of that one were tested too, and some lower ones, as where its prefactor is large. Its rate adds the waiting time over any of them that lengthens the wait by a quarter or more in some method. An untested one may still be the slowest. A rate is along that one way, and counts no time in any minimum but the start. A hop's end may fall further. A single hop may be undone, so these aren't the activation energies of diffusion. Climbing-image nudged elastic bands (NEBs) ran towards the likeliest neighbouring minima. A saddle was sought at each hump, and any that converged was relaxed down both sides, until saddles, or NEBs with no hump, joined the two ends, or a few rounds had run. The lowest hops found are given, with each sort of end in turn. Rates are from harmonic transition-state theory with quantum modes and no thermal expansion, times Skodje and Truhlar's tunnelling factor for a parabolic barrier. A prefactor is one saddle's rate divided by exp(−barrier/kT), so it includes the zero-point energy, which the barrier leaves out. Every method's rate has r²SCAN's prefactor, in which any other mode within 15 cm⁻¹ of zero counts as 15. The modes are the whole cell's, at the lower cutoff. Structures and charges are r²SCAN's. A metal counts as bonded to O and to H within 2.65 and 2.45 Å for In, 2.35 and 2.2 Å for Ga and 2.6 and 2.35 Å for Sn. A bond to O is broken or made if it passes that by 0.15 Å on both sides. Coordinates are in Å from the O, the vacant site, the H or the middle of two H.", "film's_making": "The film is modelled by 6 cubic and periodic cells of 152 atoms, with no surface and no hydrogen of their own. They're fully oxidised (In at +3, Ga at +3, Sn at +4), so no cation dopes them, and they have no carriers. A learned potential cooled each from a melt, at 30 K/ps from 1,900 to 700 K, at no pressure. Its cations began mixed at random, and cells so small can't show whether they would separate. r²SCAN relaxed the cells to zero pressure, though a cube keeps a shear stress, mostly of 1 to 2 GPa, and aged them: it put a vacancy (neutral, and +2) or a proton at each O, or a hydride beside each metal atom, relaxed, undid that and relaxed again, and kept forms that were over 0.04 eV lower with no O–O or metal–metal bond. A wider search can still find lower ones. A sputtered or ALD film isn't made so, and its structure may differ.", "known_errors": "A random sample of defects was repeated, across some tens of amorphous oxides of In or Sn with various other cations. At the same structures, 55 r²SCAN barriers differed in VASP by 0.04 eV (root mean square; 5% of their mean). Against the RPA at the same structures, 227 barriers differed by 14% of their mean in r²SCAN, 8% in HSE06, 7% in DD-PBE0 and 18% in HISS (root mean squares). On average r²SCAN's were 7% lower, and HISS's 7% higher. The following tests are of the same methods in amorphous In–Ga–Zn oxides, and not in this film. At 34 sites r²SCAN's search was repeated with twice the effort and another seed. Of their 50 lowest barriers, 37 stayed within 0.05 eV. The rest moved by a median of 24%, and three several-fold, mostly as the defect began in another form. At the full cutoff and with opposite finite differences, 12 hops' r²SCAN prefactors moved by 0.08 of a decade (root mean square; 20%), but the harmonic approximation itself wasn't tested. Converged again in cells eight times as large, in r²SCAN at the lower cutoff, 61 barriers moved by 0.10 eV (root mean square; 12% of their mean), and most where the defect rearranges the film widely. Nine more had saddles whose filled level lay over r²SCAN's conduction edge or within 0.3 eV of it, and at least four of those ionised. Even with their electrons kept at the defect, the nine fell by 25% on average (17% in HSE06 at those structures), and two by over 75%. ", "lab_check": "Nothing that this method gives for defects in this film has been checked against measurements. Against six measured amorphous oxides with Sn or Mg, HSE06's gaps were on average 31% too narrow, and HISS's and DD-PBE0's 12 and 15% off (root mean squares). What follows is of the same method in oxides of In, Ga and Zn alone. We found no measurement of single hops in a film, or of H⁻'s, so only H⁺'s long-range diffusion was tested. For H⁺ in crystalline In₂O₃, HSE06's diffusivity at 450 °C was 6 times the measured one, within our bar of 30 times, but its activation energy was 44% (0.21 eV) too high, which misses our bar of 25%. In amorphous InGaZnO₄, HSE06's diffusivity (a geometric mean of eight cells) was off from four measured ones by a factor of 12 (from the logarithms' root mean square), within the bar of 30, being about 12 times too low at 100 °C and 19 times too high at 400. Its activation energy was 54% (0.44 eV) over the slope through those four, which misses the bar of 25%, and the other methods' were 46 to 68% over. The search was widened after the first comparison, in which HSE06 had a factor of 14 and 61%. The four are from one study, by way of a later paper's figure, of films rich in H whose ratio we took to be 1:1:1, and don't lie on one line: deuterium's slope up to 200 °C is 0.89 eV, and H's from 300 °C is 1.29. In crystalline ZnO, where we set no bar as measured slopes disagree, HSE06's diffusivity at 300 °C was about 85 times two measured ones, which traps may lower. Models of films' anneals and transistors' drift that were built on like calculations have missed their tests against measurements.", "cell": {"atoms": "In19 Ga19 Sn19 O95", "side_Å": 12.4, "film's_density_g/cm³": 6.24}, "site": "cell 4, site 117, an O that was chosen at random, apart from its cell's others", "charges": [{"charge": "+1", "start": {"hydrogen_is": "a hydroxyl", "hydrogen": [{"nearest_O_Å": 1.04, "next_O_Å": 1.46, "between_those_O_Å": 2.5, "nearest_O's_metals": "Sn at 2.16 Å (6 O), In at 2.28 Å (6 O), In at 2.50 Å (5 O)", "Bader_charge_e": 0.64}]}, "search": "31 relaxations at neighbouring places, 67 NEBs and 65 saddles", "hops": [{"hop": "the proton moves to another O", "saddles_on_the_way": 4, "at_the_highest": "a rearrangement on the way", "H_moves_Å": [2.41], "film's_change": {"furthest_move": "Ga by 1.50 Å", "move_over_0.5_Å": "2 Ga, 1 In and 2 O", "bonds_broken": "3 In–O and 1 Ga–O", "bonds_made": "2 In–O and 4 Ga–O"}, "saddle": {"its_unstable_mode_moves_most": "Ga", "hydrogen": [{"nearest_O_Å": 0.972, "next_O_Å": 2.16, "between_those_O_Å": 2.56, "nearest_O's_metals": "Ga at 1.89 Å (5 O), Ga at 2.19 Å (6 O), In at 2.61 Å (7 O)", "Bader_charge_e": 0.58}], "atoms_within_3.5_Å_of_the_moving_H_xyz": "H 0.00 0.00 0.00; O -0.52 0.02 0.82; O -0.46 1.89 -0.94; Ga -0.61 1.90 0.95; O 0.44 -2.14 -1.10; O 1.54 1.58 1.31; In 0.42 -2.40 1.01; Ga 0.82 0.12 2.55; O 2.08 -0.94 1.43; O 2.33 -0.20 -1.45; Sn -1.76 0.81 -2.23; O -2.56 -0.81 -1.27; Sn 3.10 0.43 0.27; O -0.16 -1.42 2.89; O -0.69 -0.59 -3.28", "imaginary_wavenumber_cm⁻¹": 108}, "end": {"hydrogen_is": "a hydroxyl", "hydrogen": [{"nearest_O_Å": 0.973, "next_O_Å": 1.89, "between_those_O_Å": 2.46, "nearest_O's_metals": "Ga at 1.92 Å (5 O), Ga at 2.03 Å (6 O)", "Bader_charge_e": 0.6}]}, "end_over_the_start_eV": {"r²SCAN": 0.63, "HSE06": 0.75, "DD-PBE0": 0.78, "HISS": 0.99, "HSE06, relaxed": 0.78}, "barrier_eV": {"r²SCAN": 1.13, "DD-PBE0": 1.39, "HISS": 1.69, "HSE06, relaxed": 1.37}, "barrier's_range_across_methods": {"eV": 0.57, "percent_of_their_mean": 41}, "zero-point_change_eV": -0.08, "rates": {"100 °C": {"prefactor_THz": 480.0, "log10_of_the_rate_per_second": {"r²SCAN": -0.5, "HSE06": -3.6, "DD-PBE0": -4.1, "HISS": -8.2, "HSE06, relaxed": -3.9}, "range_in_decades": 7.7, "H's_rate_over_D's": 0.7}, "250 °C": {"prefactor_THz": 430.0, "log10_of_the_rate_per_second": {"r²SCAN": 3.8, "HSE06": 1.6, "DD-PBE0": 1.2, "HISS": -1.7, "HSE06, relaxed": 1.4}, "range_in_decades": 5.5, "H's_rate_over_D's": 0.7}, "400 °C": {"prefactor_THz": 450.0, "log10_of_the_rate_per_second": {"r²SCAN": 6.2, "HSE06": 4.5, "DD-PBE0": 4.2, "HISS": 2.0, "HSE06, relaxed": 4.4}, "range_in_decades": 4.2, "H's_rate_over_D's": 0.8}}}, {"hop": "the proton moves to another O", "saddles_on_the_way": 2, "H_moves_Å": [3.32], "film's_change": {"furthest_move": "O by 0.54 Å", "move_over_0.5_Å": "1 O", "bonds_made": "1 Ga–O"}, "saddle": {"its_unstable_mode_moves_most": "H", "hydrogen": [{"nearest_O_Å": 1.211, "next_O_Å": 1.28, "between_those_O_Å": 2.49, "nearest_O's_metals": "Ga at 2.01 Å (5 O), In at 2.22 Å (6 O), In at 2.23 Å (5 O)", "Bader_charge_e": 0.59}], "imaginary_wavenumber_cm⁻¹": 1054}, "end": {"hydrogen_is": "a hydroxyl", "hydrogen": [{"nearest_O_Å": 0.987, "next_O_Å": 1.94, "between_those_O_Å": 2.91, "nearest_O's_metals": "Ga at 2.09 Å (5 O), In at 2.22 Å (5 O), In at 2.22 Å (6 O)", "Bader_charge_e": 0.58}]}, "end_over_the_start_eV": {"r²SCAN": 1.0, "HSE06": 1.01, "DD-PBE0": 1.01, "HISS": 1.04, "HSE06, relaxed": 1.03}, "barrier_eV": {"r²SCAN": 1.18, "HSE06": 1.22, "HISS": 1.31}, "barrier's_range_across_methods": {"eV": 0.12, "percent_of_their_mean": 10}, "zero-point_change_eV": -0.11, "rates": {"100 °C": {"prefactor_THz": 470.0, "log10_of_the_rate_per_second": {"r²SCAN": -1.3, "HSE06": -1.8, "DD-PBE0": -1.9, "HISS": -3.0, "HSE06, relaxed": -1.9}, "range_in_decades": 1.7, "H's_rate_over_D's": 3.2}, "250 °C": {"prefactor_THz": 180.0, "log10_of_the_rate_per_second": {"r²SCAN": 2.8, "HSE06": 2.5, "DD-PBE0": 2.4, "HISS": 1.6, "HSE06, relaxed": 2.4}, "range_in_decades": 1.2, "H's_rate_over_D's": 2.3}, "400 °C": {"prefactor_THz": 110.0, "log10_of_the_rate_per_second": {"r²SCAN": 5.2, "HSE06": 4.9, "DD-PBE0": 4.8, "HISS": 4.3, "HSE06, relaxed": 4.8}, "range_in_decades": 0.9, "H's_rate_over_D's": 1.9}}}, {"hop": "the proton moves to another O", "saddles_on_the_way": 4, "H_moves_Å": [3.94], "film's_change": {"furthest_move": "O by 0.34 Å"}, "saddle": {"its_unstable_mode_moves_most": "H", "hydrogen": [{"nearest_O_Å": 1.003, "next_O_Å": 1.69, "between_those_O_Å": 2.5, "nearest_O's_metals": "Ga at 1.89 Å (4 O), Sn at 2.08 Å (6 O)", "Bader_charge_e": 0.63}], "imaginary_wavenumber_cm⁻¹": 285}, "end": {"hydrogen_is": "a hydroxyl", "hydrogen": [{"nearest_O_Å": 0.987, "next_O_Å": 2.09, "between_those_O_Å": 3.02, "nearest_O's_metals": "Ga at 1.99 Å (5 O), Sn at 2.08 Å (6 O)", "Bader_charge_e": 0.61}]}, "end_over_the_start_eV": {"r²SCAN": 0.8, "HSE06": 0.83, "DD-PBE0": 0.83, "HISS": 0.82, "HSE06, relaxed": 0.86}, "barrier_eV": {"r²SCAN": 1.2, "HSE06": 1.12, "DD-PBE0": 1.1, "HISS": 0.95, "HSE06, relaxed": 1.15}, "barrier's_range_across_methods": {"eV": 0.25, "percent_of_their_mean": 23}, "zero-point_change_eV": 0.04, "rates": {"100 °C": {"prefactor_THz": 2.3, "log10_of_the_rate_per_second": {"r²SCAN": -3.9, "HSE06": -2.7, "DD-PBE0": -2.5, "HISS": -0.5, "HSE06, relaxed": -3.2}, "range_in_decades": 3.4, "H's_rate_over_D's": 1.1}, "250 °C": {"prefactor_THz": 3.3, "log10_of_the_rate_per_second": {"r²SCAN": 0.9, "HSE06": 1.8, "DD-PBE0": 2.0, "HISS": 3.4, "HSE06, relaxed": 1.5}, "range_in_decades": 2.4, "H's_rate_over_D's": 1.1}, "400 °C": {"prefactor_THz": 4.1, "log10_of_the_rate_per_second": {"r²SCAN": 3.6, "HSE06": 4.2, "DD-PBE0": 4.4, "HISS": 5.5, "HSE06, relaxed": 4.0}, "range_in_decades": 1.9, "H's_rate_over_D's": 1.1}}}, {"hop": "the proton moves to another O", "saddles_on_the_way": 2, "H_moves_Å": [1.25], "film's_change": {"furthest_move": "O by 0.77 Å", "move_over_0.5_Å": "2 O", "bonds_broken": "1 In–O", "bonds_made": "1 In–O"}, "saddle": {"its_unstable_mode_moves_most": "H", "hydrogen": [{"nearest_O_Å": 1.172, "next_O_Å": 1.34, "between_those_O_Å": 2.49, "nearest_O's_metals": "Ga at 1.86 Å (4 O), Ga at 1.94 Å (5 O), In at 2.28 Å (6 O)", "Bader_charge_e": 0.61}], "atoms_within_3.5_Å_of_the_moving_H_xyz": "H 0.00 0.00 0.00; O 0.96 -0.48 0.48; O -1.25 0.39 -0.30; O 1.18 1.16 -1.27; Ga 2.07 1.11 0.38; Ga 0.31 -1.54 1.86; In -1.07 1.72 1.56; In -1.84 -1.73 -0.53; In 1.88 -1.11 -1.51; O -0.81 -0.22 2.57; O 0.12 -2.37 -1.50; O 0.95 2.30 1.36; O -0.86 -2.77 1.09; Sn -2.29 1.15 -2.09", "imaginary_wavenumber_cm⁻¹": 832}, "end": {"hydrogen_is": "a hydroxyl", "hydrogen": [{"nearest_O_Å": 1.01, "next_O_Å": 1.74, "between_those_O_Å": 2.71, "nearest_O's_metals": "Ga at 1.87 Å (4 O), Ga at 1.97 Å (5 O), In at 2.33 Å (6 O)", "Bader_charge_e": 0.63}]}, "end_over_the_start_eV": {"r²SCAN": 1.04, "HSE06": 1.17, "DD-PBE0": 1.19, "HSE06, relaxed": 1.2}, "barrier's_range_across_methods": {"eV": 0.27, "percent_of_their_mean": 20}, "zero-point_change_eV": -0.12, "other_saddles_that_slow_it": [{"over_r²SCAN's_highest_eV": {"r²SCAN": -0.06, "HSE06": -0.05, "DD-PBE0": -0.05, "HISS": -0.06}, "imaginary_wavenumber_cm⁻¹": 103, "zero-point_change_eV": -0.02, "prefactor_THz": {"100 °C": 7.5, "250 °C": 8.0, "400 °C": 8.6}}], "rates": {"100 °C": {"prefactor_THz": 180.0, "log10_of_the_rate_per_second": {"r²SCAN": -3.0, "HSE06": -4.5, "DD-PBE0": -4.8, "HISS": -6.6, "HSE06, relaxed": -4.8}, "range_in_decades": 3.6, "H's_rate_over_D's": 1.1}, "250 °C": {"prefactor_THz": 85.0, "log10_of_the_rate_per_second": {"r²SCAN": 1.5, "HSE06": 0.4, "DD-PBE0": 0.3, "HISS": -1.0, "HSE06, relaxed": 0.2}, "range_in_decades": 2.5, "H's_rate_over_D's": 1.1}, "400 °C": {"prefactor_THz": 59.0, "log10_of_the_rate_per_second": {"r²SCAN": 4.0, "HSE06": 3.2, "DD-PBE0": 3.1, "HISS": 2.1, "HSE06, relaxed": 3.0}, "range_in_decades": 2.0, "H's_rate_over_D's": 1.1}}, "notes": ["Its rates, and H's over D's (in r²SCAN), count the other saddle given too, while the barrier and the prefactor beside them are those of r²SCAN's highest alone. A height over it is from single points at both saddles, as the search left them, with spin tested only at a narrow gap. Relaxed HSE06 takes HSE06's."]}], "notes": ["It also shifts to and from a neighbouring place, over less than 0.2 eV and with too low a barrier back to count as a hop."]}, {"charge": "−1", "start": {"hydrogen_is": "H on metal", "hydrogen": [{"nearest_O_Å": 2.175, "its_metals": "Sn at 1.69 Å (4 O)", "Bader_charge_e": -0.21}]}, "search": "41 relaxations at neighbouring places, 11 NEBs and 14 saddles", "ionising": "It can give electrons to the conduction band, as it becomes a hydroxyl. In r²SCAN the lowest such way found has its top 0.22 eV over the start. That is only an upper bound, and has no rate, since the band lies well over its true edge at this k-point.", "hops": "None with a converged saddle and its electrons trapped all the way was found within about 2.5 eV, which doesn't show that there is none."}], "note_on_the_runs": "A run of rough relaxations has up to four, with the time of all and the steps of the longest.", "run_times": ["rough r²SCAN relaxations of a search, in our DFT code, 21 runs (153 atoms): 189 to 1,173 s each on 4 vCPUs (AMD EPYC, Intel Xeon).", "rough r²SCAN bands, with their saddles and descents, in our DFT code, 78 runs (153 atoms): 164 to 4,300 s each on 4 vCPUs (AMD EPYC, Intel Xeon).", "r²SCAN saddle search and single point, in our DFT code, 5 runs (153 atoms): 226 to 633 s each on 8 vCPUs (AMD EPYC, Intel Xeon).", "single points in HSE06, DD-PBE0, HISS, with the search for lower states, in our DFT code, 8 runs (153 atoms): 35 to 72 s each on one H100.", "HSE06 saddle search and single point, in our DFT code, 4 runs (153 atoms): 29 to 38 s each on one H100.", "r²SCAN relaxation and single point, in our DFT code, 4 runs (153 atoms): 200 to 385 s each on 8 vCPUs (AMD EPYC, Intel Xeon).", "HSE06 relaxation and single point, in our DFT code, 4 runs (153 atoms): 21 to 29 s each on one H100.", "the whole cell's rough r²SCAN force constants, by finite differences, in our DFT code, 7 runs (153 atoms): 151 to 186 s each on one H100.", "single points in r²SCAN, HSE06, DD-PBE0, HISS, with the search for lower states, in our DFT code, 4 runs (153 atoms): 43 to 70 s each on one H100."]}